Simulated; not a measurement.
{"material": "amorphous Ca₂Sm₂O₅ on GaN", "family": "amorphous insulators on GaN and silicon carbide", "design": {"channel": "GaN", "host": "Ca", "guest": "Sm", "share": 0.5, "nitrogen": 0}, "what": "one periodic stack of partly crystallised Ca₂Sm₂O₅ and GaN(0001), with two interfaces", "formula": "Ca24Ga120Sm24H18N120O69", "method": "Quenched from the melt with the learned potential PET-MAD, and partly relaxed in r²SCAN (our DFT code) with the channel's inner planes held. The barriers use this stack's line-up, HSE06 edges for the channel, and dielectric-dependent PBE0 edges for the vibrating glass. The channel is two mirrored halves, whose backs are capped with hydrogen and face each other across a gap.", "check_against_measurements": {"summary": "Barriers for holes were compared with 18 photoemission values from three groups, mostly of simple oxides on GaN. A change of insulator within one group's values was 0.63 eV off, against 1.03 eV for predicting no change, but among the metal oxides alone it was hardly better than predicting no change. Barriers for electrons failed the same check (1.6 eV off, no better than no change), and oxynitrides, the interface's own dipole and the other properties are unchecked.", "properties": {"barrier for holes": {"bar": "missed, with an error in a change of 0.63 eV, where 0.5 was allowed and predicting no change gives 1.03", "least_change_taken_as_resolved": "0.65 eV"}}, "failed": {"barrier for electrons": "an error in a change of 1.63 eV, against a bar of 0.50 and 1.60 for predicting no change"}}, "known_limit": "Against 12 measured cases on GaN and SiC, ten of this method's conduction edges were within about 0.8 eV, as often high as low. MgO's was about 3 eV too low, and that of an oxide of Al and Ti 1.5 eV too high. So a change in the barrier for electrons between insulators was no better than predicting none. Where our DFT code holds a lanthanide's 4f shell in the core, it uses pslibrary's PAW files with an added f projector. That projector was set by agreement with VASP, so a repeat in VASP isn't wholly independent.", "caveats": ["The learned potential treated Sm as Y. DFT has Sm with its 4f shell in the core, so the edges leave out any 4f levels.", "By our own rule, a cell is partly crystallised if its cations' strongest Bragg peak is over half a perfect crystal's. Glassy ones have 0.15 to 0.4 of it, and some lie between.", "The hybrid's gaps of these glasses can miss those of real films by about 2 eV either way. Silica's is 9.9 eV against a measured 8.9 (Afanas'ev and Stesmans, 2000), and MgO's barriers on GaN are 2.3 eV for holes and 0.1 for electrons, against a measured 1.2 and 2.8 (Supardan and colleagues, 2019)."], "quench_ps": 13.8, "partly_crystallised": true, "strongest_bragg_peak_of_the_cations": 0.503, "barriers_ev": {"electrons": 0.891, "holes": 0.843}, "r2scan_gap_at_one_k_point_ev": 2.274, "largest_force_left_ev_angstrom": 0.248, "structure_from_learned_potential": {"lattice_angstrom": [[9.567, 5.524, 0.0], [-9.567, 5.524, 0.0], [0.0, 0.0, 48.469]], "sites_fractional": [["Ga", 0.9862, 0.4874, 0.5802], ["Ga", 0.1706, 0.828, 0.5804], ["Ga", 0.0012, 0.0021, 0.5702], ["Ga", 0.1667, 0.3403, 0.5792], ["Ga", 0.3318, 0.6681, 0.5688], ["Ga", 0.328, 0.162, 0.5787], ["Ga", 0.4952, 0.501, 0.58], ["Ga", 0.6695, 0.8295, 0.5816], ["Ga", 0.5021, 0.0063, 0.5817], ["Ga", 0.6595, 0.3492, 0.58], ["Ga", 0.8381, 0.672, 0.5798], ["Ga", 0.8341, 0.1657, 0.5818], ["N", 0.1574, 0.6573, 0.5651], ["N", 0.3337, 0.9965, 0.5659], ["N", 0.1659, 0.1727, 0.565], ["N", 0.3311, 0.5005, 0.5635], ["N", 0.5035, 0.8375, 0.5671], ["N", 0.4882, 0.3321, 0.5651], ["N", 0.6674, 0.6652, 0.5662], ["N", 0.8308, 0.9993, 0.5656], ["N", 0.6688, 0.175, 0.5683], ["N", 0.8323, 0.5048, 0.5652], ["N", 0.008, 0.8371, 0.5653], ["N", 0.9962, 0.3289, 0.5657], ["Ga", 0.1622, 0.665, 0.5244], ["Ga", 0.3338, 0.9994, 0.5259], ["Ga", 0.1691, 0.1697, 0.5244], ["Ga", 0.3336, 0.4975, 0.5238], ["Ga", 0.5038, 0.8374, 0.5251], ["Ga", 0.4992, 0.3335, 0.5254], ["Ga", 0.6668, 0.6661, 0.5261], ["Ga", 0.8308, 0.0005, 0.5248], ["Ga", 0.6675, 0.169, 0.527], ["Ga", 0.8328, 0.5002, 0.5255], ["Ga", 0.0006, 0.8312, 0.5246], ["Ga", 0.9992, 0.3326, 0.5258], ["N", 0.0, 0.5, 0.5121], ["N", 0.1667, 0.8333, 0.5121], ["N", 0.0, 0.0, 0.5121], ["N", 0.1667, 0.3333, 0.5121], ["N", 0.3333, 0.6667, 0.5121], ["N", 0.3333, 0.1667, 0.5121], ["N", 0.5, 0.5, 0.5121], ["N", 0.6667, 0.8333, 0.5121], ["N", 0.5, 0.0, 0.5121], ["N", 0.6667, 0.3333, 0.5121], ["N", 0.8333, 0.6667, 0.5121], ["N", 0.8333, 0.1667, 0.5121], ["Ga", 0.0, 0.5, 0.4717], ["Ga", 0.1667, 0.8333, 0.4717], ["Ga", 0.0, 0.0, 0.4717], ["Ga", 0.1667, 0.3333, 0.4717], ["Ga", 0.3333, 0.6667, 0.4717], ["Ga", 0.3333, 0.1667, 0.4717], ["Ga", 0.5, 0.5, 0.4717], ["Ga", 0.6667, 0.8333, 0.4717], ["Ga", 0.5, 0.0, 0.4717], ["Ga", 0.6667, 0.3333, 0.4717], ["Ga", 0.8333, 0.6667, 0.4717], ["Ga", 0.8333, 0.1667, 0.4717], ["N", 0.1667, 0.6667, 0.4585], ["N", 0.3333, 1.0, 0.4585], ["N", 0.1667, 0.1667, 0.4585], ["N", 0.3333, 0.5, 0.4585], ["N", 0.5, 0.8333, 0.4585], ["N", 0.5, 0.3333, 0.4585], ["N", 0.6667, 0.6667, 0.4585], ["N", 0.8333, 1.0, 0.4585], ["N", 0.6667, 0.1667, 0.4585], ["N", 0.8333, 0.5, 0.4585], ["N", 0.0, 0.8333, 0.4585], ["N", 1.0, 0.3333, 0.4585], ["Ga", 0.1667, 0.6667, 0.4181], ["Ga", 0.3333, 1.0, 0.4181], ["Ga", 0.1667, 0.1667, 0.4181], ["Ga", 0.3333, 0.5, 0.4181], ["Ga", 0.5, 0.8333, 0.4181], ["Ga", 0.5, 0.3333, 0.4181], ["Ga", 0.6667, 0.6667, 0.4181], ["Ga", 0.8333, 1.0, 0.4181], ["Ga", 0.6667, 0.1667, 0.4181], ["Ga", 0.8333, 0.5, 0.4181], ["Ga", 0.0, 0.8333, 0.4181], ["Ga", 1.0, 0.3333, 0.4181], ["N", 0.0, 0.5, 0.4049], ["N", 0.1667, 0.8333, 0.4049], ["N", 0.0, 0.0, 0.4049], ["N", 0.1667, 0.3333, 0.4049], ["N", 0.3333, 0.6667, 0.4049], ["N", 0.3333, 0.1667, 0.4049], ["N", 0.5, 0.5, 0.4049], ["N", 0.6667, 0.8333, 0.4049], ["N", 0.5, 0.0, 0.4049], ["N", 0.6667, 0.3333, 0.4049], ["N", 0.8333, 0.6667, 0.4049], ["N", 0.8333, 0.1667, 0.4049], ["Ga", 0.0, 0.5, 0.3645], ["Ga", 0.1667, 0.8333, 0.3645], ["Ga", 0.0, 0.0, 0.3645], ["Ga", 0.1667, 0.3333, 0.3645], ["Ga", 0.3333, 0.6667, 0.3645], ["Ga", 0.3333, 0.1667, 0.3645], ["Ga", 0.5, 0.5, 0.3645], ["Ga", 0.6667, 0.8333, 0.3645], ["Ga", 0.5, 0.0, 0.3645], ["Ga", 0.6667, 0.3333, 0.3645], ["Ga", 0.8333, 0.6667, 0.3645], ["Ga", 0.8333, 0.1667, 0.3645], ["N", 0.1667, 0.6667, 0.3513], ["N", 0.3333, 1.0, 0.3513], ["N", 0.1667, 0.1667, 0.3513], ["N", 0.3333, 0.5, 0.3513], ["N", 0.5, 0.8333, 0.3513], ["N", 0.5, 0.3333, 0.3513], ["N", 0.6667, 0.6667, 0.3513], ["N", 0.8333, 1.0, 0.3513], ["N", 0.6667, 0.1667, 0.3513], ["N", 0.8333, 0.5, 0.3513], ["N", 0.0, 0.8333, 0.3513], ["N", 1.0, 0.3333, 0.3513], ["H", 0.3333, 1.0, 0.3303], ["H", 0.1667, 0.1667, 0.3303], ["H", 0.3333, 0.5, 0.3303], ["H", 0.5, 0.8333, 0.3303], ["H", 0.6667, 0.6667, 0.3303], ["H", 0.6667, 0.1667, 0.3303], ["H", 0.8333, 0.5, 0.3303], ["H", 0.0, 0.8333, 0.3303], ["H", 1.0, 0.3333, 0.3303], ["Ga", 1.0, 0.5002, 0.9983], ["Ga", 0.164, 0.8276, 0.9985], ["Ga", 0.0027, 0.9969, 0.0011], ["Ga", 0.1545, 0.3226, 0.0003], ["Ga", 0.3304, 0.6632, 0.9984], ["Ga", 0.338, 0.1689, 0.001], ["Ga", 0.4949, 0.4947, 0.9995], ["Ga", 0.6662, 0.8331, 0.9995], ["Ga", 0.4996, 0.9992, 0.0078], ["Ga", 0.6735, 0.3336, 0.9984], ["Ga", 0.8303, 0.6645, 0.0001], ["Ga", 0.83, 0.1619, 0.0006], ["N", 0.167, 0.6654, 0.0126], ["N", 0.3296, 0.9955, 0.0132], ["N", 0.1688, 0.1642, 0.0138], ["N", 0.3273, 0.4944, 0.0123], ["N", 0.4979, 0.83, 0.0131], ["N", 0.5054, 0.3342, 0.0129], ["N", 0.6614, 0.6636, 0.0127], ["N", 0.8345, 0.9965, 0.0136], ["N", 0.6655, 0.1656, 0.0144], ["N", 0.8348, 0.5004, 0.0131], ["N", 0.0004, 0.8292, 0.0134], ["N", 0.9935, 0.3319, 0.0135], ["Ga", 0.1664, 0.6662, 0.0529], ["Ga", 0.3306, 0.999, 0.0543], ["Ga", 0.1668, 0.1668, 0.0538], ["Ga", 0.3326, 0.4991, 0.0529], ["Ga", 0.4997, 0.8306, 0.0542], ["Ga", 0.5017, 0.3343, 0.0532], ["Ga", 0.6661, 0.6659, 0.0532], ["Ga", 0.8336, 0.9995, 0.0536], ["Ga", 0.6686, 0.169, 0.0546], ["Ga", 0.8341, 0.5002, 0.0531], ["Ga", 1.0, 0.8324, 0.0535], ["Ga", 0.9995, 0.3341, 0.0534], ["N", 0.0, 0.5, 0.0668], ["N", 0.1667, 0.8333, 0.0668], ["N", 0.0, 0.0, 0.0668], ["N", 0.1667, 0.3333, 0.0668], ["N", 0.3333, 0.6667, 0.0668], ["N", 0.3333, 0.1667, 0.0668], ["N", 0.5, 0.5, 0.0668], ["N", 0.6667, 0.8333, 0.0668], ["N", 0.5, 0.0, 0.0668], ["N", 0.6667, 0.3333, 0.0668], ["N", 0.8333, 0.6667, 0.0668], ["N", 0.8333, 0.1667, 0.0668], ["Ga", 0.0, 0.5, 0.1072], ["Ga", 0.1667, 0.8333, 0.1072], ["Ga", 0.0, 0.0, 0.1072], ["Ga", 0.1667, 0.3333, 0.1072], ["Ga", 0.3333, 0.6667, 0.1072], ["Ga", 0.3333, 0.1667, 0.1072], ["Ga", 0.5, 0.5, 0.1072], ["Ga", 0.6667, 0.8333, 0.1072], ["Ga", 0.5, 0.0, 0.1072], ["Ga", 0.6667, 0.3333, 0.1072], ["Ga", 0.8333, 0.6667, 0.1072], ["Ga", 0.8333, 0.1667, 0.1072], ["N", 0.1667, 0.6667, 0.1204], ["N", 0.3333, 1.0, 0.1204], ["N", 0.1667, 0.1667, 0.1204], ["N", 0.3333, 0.5, 0.1204], ["N", 0.5, 0.8333, 0.1204], ["N", 0.5, 0.3333, 0.1204], ["N", 0.6667, 0.6667, 0.1204], ["N", 0.8333, 1.0, 0.1204], ["N", 0.6667, 0.1667, 0.1204], ["N", 0.8333, 0.5, 0.1204], ["N", 0.0, 0.8333, 0.1204], ["N", 1.0, 0.3333, 0.1204], ["Ga", 0.1667, 0.6667, 0.1608], ["Ga", 0.3333, 1.0, 0.1608], ["Ga", 0.1667, 0.1667, 0.1608], ["Ga", 0.3333, 0.5, 0.1608], ["Ga", 0.5, 0.8333, 0.1608], ["Ga", 0.5, 0.3333, 0.1608], ["Ga", 0.6667, 0.6667, 0.1608], ["Ga", 0.8333, 1.0, 0.1608], ["Ga", 0.6667, 0.1667, 0.1608], ["Ga", 0.8333, 0.5, 0.1608], ["Ga", 0.0, 0.8333, 0.1608], ["Ga", 1.0, 0.3333, 0.1608], ["N", 0.0, 0.5, 0.174], ["N", 0.1667, 0.8333, 0.174], ["N", 0.0, 0.0, 0.174], ["N", 0.1667, 0.3333, 0.174], ["N", 0.3333, 0.6667, 0.174], ["N", 0.3333, 0.1667, 0.174], ["N", 0.5, 0.5, 0.174], ["N", 0.6667, 0.8333, 0.174], ["N", 0.5, 0.0, 0.174], ["N", 0.6667, 0.3333, 0.174], ["N", 0.8333, 0.6667, 0.174], ["N", 0.8333, 0.1667, 0.174], ["Ga", 0.0, 0.5, 0.2143], ["Ga", 0.1667, 0.8333, 0.2143], ["Ga", 0.0, 0.0, 0.2143], ["Ga", 0.1667, 0.3333, 0.2143], ["Ga", 0.3333, 0.6667, 0.2143], ["Ga", 0.3333, 0.1667, 0.2143], ["Ga", 0.5, 0.5, 0.2143], ["Ga", 0.6667, 0.8333, 0.2143], ["Ga", 0.5, 0.0, 0.2143], ["Ga", 0.6667, 0.3333, 0.2143], ["Ga", 0.8333, 0.6667, 0.2143], ["Ga", 0.8333, 0.1667, 0.2143], ["N", 0.1667, 0.6667, 0.2275], ["N", 0.3333, 1.0, 0.2275], ["N", 0.1667, 0.1667, 0.2275], ["N", 0.3333, 0.5, 0.2275], ["N", 0.5, 0.8333, 0.2275], ["N", 0.5, 0.3333, 0.2275], ["N", 0.6667, 0.6667, 0.2275], ["N", 0.8333, 1.0, 0.2275], ["N", 0.6667, 0.1667, 0.2275], ["N", 0.8333, 0.5, 0.2275], ["N", 0.0, 0.8333, 0.2275], ["N", 1.0, 0.3333, 0.2275], ["H", 0.3333, 1.0, 0.2486], ["H", 0.1667, 0.1667, 0.2486], ["H", 0.3333, 0.5, 0.2486], ["H", 0.5, 0.8333, 0.2486], ["H", 0.6667, 0.6667, 0.2486], ["H", 0.6667, 0.1667, 0.2486], ["H", 0.8333, 0.5, 0.2486], ["H", 0.0, 0.8333, 0.2486], ["H", 1.0, 0.3333, 0.2486], ["O", 0.7011, 0.884, 0.7906], ["Sm", 0.3115, 0.9896, 0.6416], ["Sm", 0.0564, 0.2628, 0.8766], ["Sm", 0.263, 0.684, 0.8172], ["Ca", 0.0123, 0.9127, 0.8785], ["O", 0.5078, 0.0216, 0.6197], ["O", 0.3942, 0.5938, 0.7928], ["O", 0.5394, 0.9992, 0.7494], ["Sm", 0.7335, 0.6007, 0.8747], ["O", 0.6831, 0.5754, 0.7967], ["O", 0.6354, 0.3912, 0.6155], ["Ca", 0.9182, 0.666, 0.8046], ["Sm", 0.6875, 0.9018, 0.8815], ["O", 0.5275, 0.5155, 0.8492], ["Sm", 0.9928, 0.6355, 0.6426], ["Ca", 0.3683, 0.5741, 0.8747], ["Ca", 0.6668, 0.6083, 0.6382], ["O", 0.4464, 0.7751, 0.6677], ["O", 0.4965, 0.4958, 0.6737], ["Sm", 0.9775, 0.6626, 0.9369], ["O", 0.5986, 0.3378, 0.7329], ["O", 0.2558, 0.7078, 0.8892], ["O", 0.8043, 0.1351, 0.9639], ["O", 0.4771, 0.4792, 0.9606], ["O", 0.5603, 0.9997, 0.8949], ["Ca", 0.9293, 0.9344, 0.641], ["O", 0.0268, 0.5547, 0.8205], ["O", 0.335, 0.6613, 0.9607], ["O", 0.5284, 0.714, 0.9059], ["O", 0.0886, 0.106, 0.8501], ["O", 0.2726, 0.9039, 0.7079], ["Sm", 0.8374, 0.8199, 0.7608], ["O", 0.9911, 0.905, 0.7967], ["Ca", 0.5007, 0.4647, 0.7596], ["O", 0.6581, 0.4994, 0.9121], ["O", 0.1376, 0.5468, 0.6602], ["O", 0.8185, 0.5541, 0.6736], ["O", 0.4828, 0.804, 0.8403], ["Sm", 0.65, 0.6637, 0.9368], ["Sm", 0.9114, 0.0192, 0.8207], ["Ca", 0.7154, 0.2267, 0.8725], ["O", 0.6903, 0.26, 0.7986], ["Sm", 0.5498, 0.6838, 0.6951], ["Ca", 0.4175, 0.8139, 0.9266], ["Ca", 0.6026, 0.0341, 0.8167], ["O", 0.4633, 0.5269, 0.6155], ["O", 0.4992, 0.131, 0.8448], ["O", 0.7558, 0.8127, 0.6738], ["Sm", 0.2486, 0.7041, 0.6939], ["O", 0.0165, 0.994, 0.963], ["O", 0.2401, 0.3795, 0.9016], ["Sm", 0.3582, 0.9349, 0.8713], ["Sm", 0.5935, 0.6892, 0.8189], ["O", 0.8804, 0.7129, 0.6164], ["O", 0.119, 0.2968, 0.9631], ["Ca", 0.6995, 0.2503, 0.6337], ["O", 0.0898, 0.604, 0.7244], ["O", 0.8264, 0.6709, 0.9622], ["O", 0.0399, 0.2144, 0.7977], ["Sm", 0.2806, 0.4604, 0.9425], ["Ca", 0.3341, 0.3117, 0.6429], ["Sm", 0.0402, 0.5675, 0.8682], ["Ca", 0.5083, 0.0695, 0.7066], ["Sm", 0.1927, 0.5127, 0.7519], ["O", 0.2286, 0.9915, 0.8984], ["O", 0.9243, 0.6823, 0.7566], ["O", 0.2681, 0.3641, 0.7493], ["O", 0.1927, 0.7896, 0.6166], ["O", 0.0752, 0.866, 0.6637], ["O", 0.7839, 0.8154, 0.8499], ["Sm", 0.1617, 0.8302, 0.7483], ["Ca", 0.5334, 0.3251, 0.9392], ["O", 0.9384, 0.3754, 0.8919], ["O", 0.2812, 0.124, 0.6149], ["O", 0.8805, 0.093, 0.9002], ["O", 0.2707, 0.7356, 0.7737], ["O", 0.1743, 0.4574, 0.8463], ["Sm", 0.5865, 0.3566, 0.8241], ["Ca", 0.6467, 0.9582, 0.6489], ["O", 0.9604, 0.6864, 0.8904], ["O", 0.3981, 0.2793, 0.7987], ["O", 0.8413, 0.1532, 0.62], ["O", 0.941, 0.4472, 0.617], ["Ca", 0.8988, 0.7571, 0.6969], ["O", 0.2694, 0.0288, 0.7692], ["Sm", 0.1942, 0.0207, 0.9406], ["O", 0.6633, 0.8369, 0.9616], ["Ca", 0.5968, 0.3705, 0.6873], ["O", 0.6976, 0.8362, 0.6182], ["O", 0.6728, 0.1547, 0.6744], ["O", 0.8149, 0.8265, 0.9092], ["Ca", 0.2627, 0.3646, 0.8143], ["O", 0.2183, 0.8428, 0.8352], ["Ca", 0.8743, 0.3169, 0.9388], ["Sm", 0.0211, 0.313, 0.6457], ["Sm", 0.918, 0.3318, 0.8061], ["O", 0.0878, 0.1687, 0.6613], ["O", 0.0138, 0.9467, 0.7309], ["Ca", 0.1433, 0.1435, 0.7621], ["O", 0.9773, 0.4003, 0.7655], ["O", 0.3609, 0.1629, 0.9635], ["O", 0.3884, 0.1629, 0.6726], ["O", 0.6988, 0.3278, 0.9615], ["Ca", 0.1715, 0.0628, 0.6934], ["Ca", 0.2352, 0.0355, 0.8149], ["Ca", 0.8609, 0.4685, 0.7392], ["O", 0.3755, 0.6665, 0.7234], ["Ca", 0.3332, 0.6167, 0.6333], ["O", 0.7732, 0.4517, 0.8528], ["Ca", 0.5058, 0.1727, 0.7663], ["Sm", 0.5013, 0.7986, 0.7592], ["O", 0.1636, 0.8307, 0.9593], ["Sm", 0.8544, 0.0024, 0.9415], ["O", 0.8057, 0.1333, 0.8407], ["O", 0.0073, 0.5157, 0.9601], ["O", 0.1825, 0.3764, 0.6163], ["O", 0.6372, 0.7067, 0.7381]]}, "structure_after_r2scan": {"lattice_angstrom": [[9.567, 5.524, 0.0], [-9.567, 5.524, 0.0], [0.0, 0.0, 48.469]], "sites_fractional": [["Ga", 0.9865, 0.4862, 0.5803], ["Ga", 0.1693, 0.8272, 0.5798], ["Ga", 0.0014, 0.0026, 0.5706], ["Ga", 0.1662, 0.3411, 0.5805], ["Ga", 0.3317, 0.6677, 0.5707], ["Ga", 0.327, 0.1602, 0.5781], ["Ga", 0.4951, 0.4998, 0.5791], ["Ga", 0.6699, 0.8285, 0.5809], ["Ga", 0.5051, 0.0082, 0.5807], ["Ga", 0.6615, 0.3518, 0.5795], ["Ga", 0.8389, 0.6727, 0.5797], ["Ga", 0.8359, 0.1661, 0.5808], ["N", 0.1579, 0.6566, 0.5652], ["N", 0.3341, 0.9956, 0.5656], ["N", 0.166, 0.1735, 0.5652], ["N", 0.33, 0.5003, 0.5638], ["N", 0.5034, 0.8371, 0.567], ["N", 0.4884, 0.3306, 0.5648], ["N", 0.6678, 0.6641, 0.5657], ["N", 0.8307, 0.9982, 0.5651], ["N", 0.6709, 0.1775, 0.5676], ["N", 0.8346, 0.5066, 0.565], ["N", 0.008, 0.8376, 0.5651], ["N", 0.9981, 0.3297, 0.5655], ["Ga", 0.1629, 0.6646, 0.5248], ["Ga", 0.3339, 0.9993, 0.5257], ["Ga", 0.169, 0.1703, 0.5247], ["Ga", 0.333, 0.4979, 0.5242], ["Ga", 0.5029, 0.8364, 0.5253], ["Ga", 0.4992, 0.3332, 0.5253], ["Ga", 0.667, 0.666, 0.5259], ["Ga", 0.8309, 0.0003, 0.5248], ["Ga", 0.668, 0.1695, 0.5268], ["Ga", 0.8334, 0.5006, 0.5255], ["Ga", 0.0006, 0.8314, 0.5247], ["Ga", 0.9998, 0.333, 0.5259], ["N", 0.0, 0.5, 0.5121], ["N", 0.1667, 0.8333, 0.5121], ["N", 0.0, 0.0, 0.5121], ["N", 0.1667, 0.3333, 0.5121], ["N", 0.3333, 0.6667, 0.5121], ["N", 0.3333, 0.1667, 0.5121], ["N", 0.5, 0.5, 0.5121], ["N", 0.6667, 0.8333, 0.5121], ["N", 0.5, 0.0, 0.5121], ["N", 0.6667, 0.3333, 0.5121], ["N", 0.8333, 0.6667, 0.5121], ["N", 0.8333, 0.1667, 0.5121], ["Ga", 0.0, 0.5, 0.4717], ["Ga", 0.1667, 0.8333, 0.4717], ["Ga", 0.0, 0.0, 0.4717], ["Ga", 0.1667, 0.3333, 0.4717], ["Ga", 0.3333, 0.6667, 0.4717], ["Ga", 0.3333, 0.1667, 0.4717], ["Ga", 0.5, 0.5, 0.4717], ["Ga", 0.6667, 0.8333, 0.4717], ["Ga", 0.5, 0.0, 0.4717], ["Ga", 0.6667, 0.3333, 0.4717], ["Ga", 0.8333, 0.6667, 0.4717], ["Ga", 0.8333, 0.1667, 0.4717], ["N", 0.1667, 0.6667, 0.4585], ["N", 0.3333, 1.0, 0.4585], ["N", 0.1667, 0.1667, 0.4585], ["N", 0.3333, 0.5, 0.4585], ["N", 0.5, 0.8333, 0.4585], ["N", 0.5, 0.3333, 0.4585], ["N", 0.6667, 0.6667, 0.4585], ["N", 0.8333, 1.0, 0.4585], ["N", 0.6667, 0.1667, 0.4585], ["N", 0.8333, 0.5, 0.4585], ["N", 0.0, 0.8333, 0.4585], ["N", 1.0, 0.3333, 0.4585], ["Ga", 0.1667, 0.6667, 0.4181], ["Ga", 0.3333, 1.0, 0.4181], ["Ga", 0.1667, 0.1667, 0.4181], ["Ga", 0.3333, 0.5, 0.4181], ["Ga", 0.5, 0.8333, 0.4181], ["Ga", 0.5, 0.3333, 0.4181], ["Ga", 0.6667, 0.6667, 0.4181], ["Ga", 0.8333, 1.0, 0.4181], ["Ga", 0.6667, 0.1667, 0.4181], ["Ga", 0.8333, 0.5, 0.4181], ["Ga", 0.0, 0.8333, 0.4181], ["Ga", 1.0, 0.3333, 0.4181], ["N", 0.0, 0.5, 0.4049], ["N", 0.1667, 0.8333, 0.4049], ["N", 0.0, 0.0, 0.4049], ["N", 0.1667, 0.3333, 0.4049], ["N", 0.3333, 0.6667, 0.4049], ["N", 0.3333, 0.1667, 0.4049], ["N", 0.5, 0.5, 0.4049], ["N", 0.6667, 0.8333, 0.4049], ["N", 0.5, 0.0, 0.4049], ["N", 0.6667, 0.3333, 0.4049], ["N", 0.8333, 0.6667, 0.4049], ["N", 0.8333, 0.1667, 0.4049], ["Ga", 0.0, 0.5, 0.3645], ["Ga", 0.1667, 0.8333, 0.3645], ["Ga", 0.0, 0.0, 0.3645], ["Ga", 0.1667, 0.3333, 0.3645], ["Ga", 0.3333, 0.6667, 0.3645], ["Ga", 0.3333, 0.1667, 0.3645], ["Ga", 0.5, 0.5, 0.3645], ["Ga", 0.6667, 0.8333, 0.3645], ["Ga", 0.5, 0.0, 0.3645], ["Ga", 0.6667, 0.3333, 0.3645], ["Ga", 0.8333, 0.6667, 0.3645], ["Ga", 0.8333, 0.1667, 0.3645], ["N", 0.1667, 0.6667, 0.3513], ["N", 0.3333, 1.0, 0.3513], ["N", 0.1667, 0.1667, 0.3513], ["N", 0.3333, 0.5, 0.3513], ["N", 0.5, 0.8333, 0.3513], ["N", 0.5, 0.3333, 0.3513], ["N", 0.6667, 0.6667, 0.3513], ["N", 0.8333, 1.0, 0.3513], ["N", 0.6667, 0.1667, 0.3513], ["N", 0.8333, 0.5, 0.3513], ["N", 0.0, 0.8333, 0.3513], ["N", 1.0, 0.3333, 0.3513], ["H", 0.3333, 1.0, 0.3303], ["H", 0.1667, 0.1667, 0.3303], ["H", 0.3333, 0.5, 0.3303], ["H", 0.5, 0.8333, 0.3303], ["H", 0.6667, 0.6667, 0.3303], ["H", 0.6667, 0.1667, 0.3303], ["H", 0.8333, 0.5, 0.3303], ["H", 0.0, 0.8333, 0.3303], ["H", 1.0, 0.3333, 0.3303], ["Ga", 0.0047, 0.4986, 0.9973], ["Ga", 0.1674, 0.8323, 0.9992], ["Ga", 0.9978, 0.9915, 0.0031], ["Ga", 0.1548, 0.3138, 1.0], ["Ga", 0.3315, 0.6679, 1.0], ["Ga", 0.3412, 0.1703, 0.0024], ["Ga", 0.4956, 0.4995, 0.9985], ["Ga", 0.6673, 0.8384, 0.999], ["Ga", 0.5009, 0.0009, 0.0081], ["Ga", 0.669, 0.336, 0.9982], ["Ga", 0.8421, 0.6649, 0.9974], ["Ga", 0.8296, 0.1693, 0.0023], ["N", 0.1655, 0.6665, 0.013], ["N", 0.3324, 0.9976, 0.0143], ["N", 0.1679, 0.1591, 0.0147], ["N", 0.3254, 0.4937, 0.012], ["N", 0.5004, 0.8325, 0.014], ["N", 0.5053, 0.34, 0.0136], ["N", 0.6694, 0.6684, 0.0106], ["N", 0.833, 0.0014, 0.014], ["N", 0.6634, 0.1697, 0.015], ["N", 0.8385, 0.4984, 0.0123], ["N", 0.0015, 0.8269, 0.0144], ["N", 0.0003, 0.3332, 0.0136], ["Ga", 0.1654, 0.6661, 0.0529], ["Ga", 0.3307, 0.9991, 0.0546], ["Ga", 0.1668, 0.1663, 0.0542], ["Ga", 0.3321, 0.4985, 0.0526], ["Ga", 0.5002, 0.8312, 0.0544], ["Ga", 0.5021, 0.3355, 0.0534], ["Ga", 0.6679, 0.6665, 0.052], ["Ga", 0.8329, 0.9999, 0.0538], ["Ga", 0.6679, 0.1695, 0.0548], ["Ga", 0.8348, 0.5004, 0.0523], ["Ga", 0.9996, 0.8311, 0.0538], ["Ga", 0.0011, 0.3351, 0.0534], ["N", 0.0, 0.5, 0.0668], ["N", 0.1667, 0.8333, 0.0668], ["N", 0.0, 0.0, 0.0668], ["N", 0.1667, 0.3333, 0.0668], ["N", 0.3333, 0.6667, 0.0668], ["N", 0.3333, 0.1667, 0.0668], ["N", 0.5, 0.5, 0.0668], ["N", 0.6667, 0.8333, 0.0668], ["N", 0.5, 0.0, 0.0668], ["N", 0.6667, 0.3333, 0.0668], ["N", 0.8333, 0.6667, 0.0668], ["N", 0.8333, 0.1667, 0.0668], ["Ga", 0.0, 0.5, 0.1072], ["Ga", 0.1667, 0.8333, 0.1072], ["Ga", 0.0, 0.0, 0.1072], ["Ga", 0.1667, 0.3333, 0.1072], ["Ga", 0.3333, 0.6667, 0.1072], ["Ga", 0.3333, 0.1667, 0.1072], ["Ga", 0.5, 0.5, 0.1072], ["Ga", 0.6667, 0.8333, 0.1072], ["Ga", 0.5, 0.0, 0.1072], ["Ga", 0.6667, 0.3333, 0.1072], ["Ga", 0.8333, 0.6667, 0.1072], ["Ga", 0.8333, 0.1667, 0.1072], ["N", 0.1667, 0.6667, 0.1204], ["N", 0.3333, 1.0, 0.1204], ["N", 0.1667, 0.1667, 0.1204], ["N", 0.3333, 0.5, 0.1204], ["N", 0.5, 0.8333, 0.1204], ["N", 0.5, 0.3333, 0.1204], ["N", 0.6667, 0.6667, 0.1204], ["N", 0.8333, 1.0, 0.1204], ["N", 0.6667, 0.1667, 0.1204], ["N", 0.8333, 0.5, 0.1204], ["N", 0.0, 0.8333, 0.1204], ["N", 1.0, 0.3333, 0.1204], ["Ga", 0.1667, 0.6667, 0.1608], ["Ga", 0.3333, 1.0, 0.1608], ["Ga", 0.1667, 0.1667, 0.1608], ["Ga", 0.3333, 0.5, 0.1608], ["Ga", 0.5, 0.8333, 0.1608], ["Ga", 0.5, 0.3333, 0.1608], ["Ga", 0.6667, 0.6667, 0.1608], ["Ga", 0.8333, 1.0, 0.1608], ["Ga", 0.6667, 0.1667, 0.1608], ["Ga", 0.8333, 0.5, 0.1608], ["Ga", 0.0, 0.8333, 0.1608], ["Ga", 1.0, 0.3333, 0.1608], ["N", 0.0, 0.5, 0.174], ["N", 0.1667, 0.8333, 0.174], ["N", 0.0, 0.0, 0.174], ["N", 0.1667, 0.3333, 0.174], ["N", 0.3333, 0.6667, 0.174], ["N", 0.3333, 0.1667, 0.174], ["N", 0.5, 0.5, 0.174], ["N", 0.6667, 0.8333, 0.174], ["N", 0.5, 0.0, 0.174], ["N", 0.6667, 0.3333, 0.174], ["N", 0.8333, 0.6667, 0.174], ["N", 0.8333, 0.1667, 0.174], ["Ga", 0.0, 0.5, 0.2143], ["Ga", 0.1667, 0.8333, 0.2143], ["Ga", 0.0, 0.0, 0.2143], ["Ga", 0.1667, 0.3333, 0.2143], ["Ga", 0.3333, 0.6667, 0.2143], ["Ga", 0.3333, 0.1667, 0.2143], ["Ga", 0.5, 0.5, 0.2143], ["Ga", 0.6667, 0.8333, 0.2143], ["Ga", 0.5, 0.0, 0.2143], ["Ga", 0.6667, 0.3333, 0.2143], ["Ga", 0.8333, 0.6667, 0.2143], ["Ga", 0.8333, 0.1667, 0.2143], ["N", 0.1667, 0.6667, 0.2275], ["N", 0.3333, 1.0, 0.2275], ["N", 0.1667, 0.1667, 0.2275], ["N", 0.3333, 0.5, 0.2275], ["N", 0.5, 0.8333, 0.2275], ["N", 0.5, 0.3333, 0.2275], ["N", 0.6667, 0.6667, 0.2275], ["N", 0.8333, 1.0, 0.2275], ["N", 0.6667, 0.1667, 0.2275], ["N", 0.8333, 0.5, 0.2275], ["N", 0.0, 0.8333, 0.2275], ["N", 1.0, 0.3333, 0.2275], ["H", 0.3333, 1.0, 0.2486], ["H", 0.1667, 0.1667, 0.2486], ["H", 0.3333, 0.5, 0.2486], ["H", 0.5, 0.8333, 0.2486], ["H", 0.6667, 0.6667, 0.2486], ["H", 0.6667, 0.1667, 0.2486], ["H", 0.8333, 0.5, 0.2486], ["H", 0.0, 0.8333, 0.2486], ["H", 1.0, 0.3333, 0.2486], ["O", 0.6899, 0.91, 0.7908], ["Sm", 0.3198, 0.9853, 0.6412], ["Sm", 0.0435, 0.2887, 0.8771], ["Sm", 0.2437, 0.6945, 0.8163], ["Ca", 0.0124, 0.9183, 0.8776], ["O", 0.5193, 0.03, 0.6185], ["O", 0.3674, 0.5923, 0.7923], ["O", 0.5705, 0.0299, 0.7406], ["Sm", 0.7066, 0.612, 0.8737], ["O", 0.6581, 0.5728, 0.7967], ["O", 0.6424, 0.4009, 0.6147], ["Ca", 0.8901, 0.6774, 0.7987], ["Sm", 0.6995, 0.9346, 0.8824], ["O", 0.4938, 0.5193, 0.8481], ["Sm", 0.9859, 0.627, 0.6433], ["Ca", 0.358, 0.6076, 0.8778], ["Ca", 0.6657, 0.6153, 0.637], ["O", 0.4538, 0.8161, 0.6669], ["O", 0.4726, 0.5179, 0.6705], ["Sm", 0.0502, 0.6801, 0.932], ["O", 0.5993, 0.3676, 0.7322], ["O", 0.2482, 0.7248, 0.9018], ["O", 0.8009, 0.1697, 0.9659], ["O", 0.4759, 0.5002, 0.9604], ["O", 0.5577, 0.0241, 0.8974], ["Ca", 0.9431, 0.9339, 0.6417], ["O", 0.9998, 0.5635, 0.812], ["O", 0.3382, 0.6855, 0.963], ["O", 0.5458, 0.7353, 0.9051], ["O", 0.0788, 0.1237, 0.8518], ["O", 0.2939, 0.946, 0.7097], ["Sm", 0.8439, 0.8743, 0.7563], ["O", 0.9877, 0.9201, 0.7937], ["Ca", 0.5023, 0.4868, 0.7587], ["O", 0.6358, 0.5054, 0.9114], ["O", 0.1331, 0.5434, 0.6617], ["O", 0.8032, 0.5575, 0.6755], ["O", 0.457, 0.814, 0.8416], ["Sm", 0.6903, 0.6894, 0.9387], ["Sm", 0.9074, 0.0368, 0.8203], ["Ca", 0.7023, 0.2415, 0.8738], ["O", 0.6625, 0.2525, 0.797], ["Sm", 0.5509, 0.7116, 0.6946], ["Ca", 0.4622, 0.8449, 0.9328], ["Ca", 0.586, 0.0419, 0.8195], ["O", 0.4609, 0.5206, 0.6145], ["O", 0.4689, 0.1302, 0.8443], ["O", 0.7675, 0.8257, 0.6737], ["Sm", 0.2412, 0.7341, 0.6925], ["O", 0.9817, 0.9587, 0.9663], ["O", 0.2324, 0.4063, 0.9019], ["Sm", 0.3431, 0.9345, 0.8762], ["Sm", 0.5751, 0.7019, 0.818], ["O", 0.8818, 0.7179, 0.6162], ["O", 0.1254, 0.2628, 0.9625], ["Ca", 0.6997, 0.2553, 0.6329], ["O", 0.0809, 0.6384, 0.7236], ["O", 0.8632, 0.6633, 0.9598], ["O", 0.0448, 0.2414, 0.7967], ["Sm", 0.2575, 0.4741, 0.9443], ["Ca", 0.3276, 0.3051, 0.6404], ["Sm", 0.9997, 0.5783, 0.862], ["Ca", 0.5426, 0.0822, 0.6986], ["Sm", 0.1888, 0.5197, 0.7507], ["O", 0.2111, 0.9976, 0.901], ["O", 0.8954, 0.7044, 0.7507], ["O", 0.2766, 0.3798, 0.7432], ["O", 0.1861, 0.7879, 0.6159], ["O", 0.0859, 0.8574, 0.6663], ["O", 0.7734, 0.8288, 0.8485], ["Sm", 0.1542, 0.8557, 0.7485], ["Ca", 0.5097, 0.3367, 0.9385], ["O", 0.9218, 0.4048, 0.892], ["O", 0.2775, 0.1179, 0.6142], ["O", 0.8638, 0.1415, 0.9038], ["O", 0.2703, 0.7576, 0.7721], ["O", 0.1608, 0.4936, 0.8473], ["Sm", 0.5616, 0.3588, 0.8227], ["Ca", 0.6639, 0.9664, 0.6452], ["O", 0.9429, 0.697, 0.8909], ["O", 0.3633, 0.2867, 0.7988], ["O", 0.8426, 0.1464, 0.6181], ["O", 0.9337, 0.4383, 0.6165], ["Ca", 0.9033, 0.7626, 0.6982], ["O", 0.29, 0.0411, 0.7737], ["Sm", 0.1778, 0.0394, 0.9433], ["O", 0.6627, 0.8616, 0.9613], ["Ca", 0.5757, 0.3971, 0.6882], ["O", 0.6962, 0.8277, 0.6173], ["O", 0.7395, 0.1743, 0.6708], ["O", 0.8363, 0.8759, 0.9095], ["Ca", 0.2575, 0.3852, 0.82], ["O", 0.1749, 0.8322, 0.8414], ["Ca", 0.8368, 0.3295, 0.9366], ["Sm", 0.0018, 0.2967, 0.6501], ["Sm", 0.8976, 0.3372, 0.7999], ["O", 0.0953, 0.1598, 0.6607], ["O", 0.0414, 0.9851, 0.7301], ["Ca", 0.1774, 0.1803, 0.7654], ["O", 0.9547, 0.397, 0.7577], ["O", 0.3623, 0.1694, 0.9654], ["O", 0.4191, 0.1832, 0.6699], ["O", 0.6753, 0.3401, 0.9612], ["Ca", 0.1924, 0.0789, 0.694], ["Ca", 0.2414, 0.0471, 0.818], ["Ca", 0.853, 0.4881, 0.7331], ["O", 0.3656, 0.6842, 0.7216], ["Ca", 0.3364, 0.5938, 0.6392], ["O", 0.7579, 0.4631, 0.8515], ["Ca", 0.514, 0.1783, 0.7605], ["Sm", 0.4964, 0.8264, 0.7577], ["O", 0.1821, 0.854, 0.9612], ["Sm", 0.8717, 0.0478, 0.9441], ["O", 0.7909, 0.143, 0.8427], ["O", 0.0306, 0.4979, 0.9589], ["O", 0.1766, 0.372, 0.6178], ["O", 0.6276, 0.7266, 0.7387]]}, "definitions": "The barrier for holes is the channel's valence edge less the insulator's, and that for electrons is the insulator's conduction edge less the channel's. By our own rule, the glass's valence edge passes over one filled level for every 20 anions, which in oxides usually puts it 0.2 to 0.7 eV under the highest, and with nitrogen can put it further. Its conduction edge passes over up to as many empty levels that are spread over fewer than ten atoms.", "run_times": ["r²SCAN and HSE06 on the channel's crystal in our DFT code (4 atoms): 11 s on 16 vCPUs (Intel Xeon).", "melt, quench and vibrations of the glass with PET-MAD, 6 runs (99 atoms): 1,179 to 1,565 s each on 4 vCPUs (AMD EPYC).", "r²SCAN relaxation of the glass in our DFT code, 6 runs (99 atoms): 153 to 1,030 s each on 16 vCPUs (AMD EPYC, Intel Xeon).", "levels of the glass in our DFT code, once with HSE06 and twice with dielectric-dependent PBE0, 6 runs (99 atoms): 249 to 1,017 s each on 16 vCPUs (AMD EPYC, Intel Xeon).", "melt and quench of the insulator on the channel with PET-MAD, 10 runs (285 atoms): 879 to 1,472 s each on 16 vCPUs (AMD EPYC, Intel Xeon).", "r²SCAN relaxation of the stack in our DFT code, 10 runs (375 atoms): 593 to 1,006 s each on 16 vCPUs (AMD EPYC, Intel Xeon)."]}